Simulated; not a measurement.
{"material": "ZnO with Cd on 8.33% of the cation sites, as a (0001) film at -1% biaxial strain", "series": ["ZnO with 4 X on cation sites, in a cell of 48 formula units, as a film at -1% strain: the element X changes", "ZnO with 4 Cd on cation sites, in a cell of 48 formula units, as a film: the strain changes", "ZnO with n Cd on cation sites, in a cell of 48 formula units, as a film at -1% strain: the number n changes"], "method": "Plane-wave PAW DFT in our DFT code, with static nuclei, in a neutral periodic cell of 48 formula units, Zn44Cd4O48. Structures were searched with the learned potential PET-MAD, which also proposed the steps, and relaxed on r²SCAN+rVV10's forces at the k-point (¼, ¼, ¼). Values in r²SCAN, PBEsol and LDA are each relaxed again in that functional, on its own lattice, and HSE06's are single points on the r²SCAN+rVV10 structures. Energies, gaps and charges are taken on four k-points that include Γ, after a search for lower electronic states, which also tries spin in the main method, and in the others if the gap is narrow. A gap is between the last filled and the first empty level there, a defect's included. The smooth cutoff is centred at 570 eV, or 510 eV in HSE06. The film is a bulk cell with no surfaces, whose plane is held at this strain from the same composition's stress-free wurtzite phase (positive is tensile). Its height is free. The cations are in one fixed quasi-random arrangement. Coordinations are Hoppe's effective ones, with their weighted bond lengths. The layered structure is the wurtzite's own cell, relaxed with each column's mean buckling held at zero, so it needn't be a minimum. Two cells' levels are lined up by the mean electrostatic potential at their O atoms. There is no vibrational, surface or interface energy.", "known_errors": ["The checks against measurements give mean differences, for r²SCAN+rVV10 unless another method is named. Our marks were set beforehand. A value's is in brackets, and changes between compositions or stresses have to be within 50% of their size, with 80% going the right way.", "The lattice constant a, against AlScN and GaScN films: 0.8% off on 13 values (mark 1%); the changes are 31% off; 9 of 9 go the right way. This met our marks.", "The ratio c/a, against AlScN, AlBN, GaScN and ZnMgO films: 0.9% off on 20 values (mark 1.5%); the changes are 33% off; 12 of 12 go the right way. This met our marks.", "The HSE06 gap, against AlScN, AlBN, AlYN and ZnMgO films: 12% off on 13 values (mark 10%); the changes are 39% off; 7 of 8 go the right way. This missed our marks.", "The dopant's share past which rock salt is lower than wurtzite, against where it first appears in films: 33% off on 4 values (mark 25%). This missed our marks. It's 49% against 35 to 40% in AlScN, 37% against 58% in ZnMgO, and 19% against 30% in AlCrN.", "Other dopants weren't checked, nor the effects of vacancies or strain.", "VASP's r²SCAN+rVV10 differs by 1% on 7 energies (of 339 meV per formula unit on average).", "In undoped crystals, on 33 energies (of 350 meV per formula unit on average), the differences from the RPA are 3% for r²SCAN+rVV10, 5% for r²SCAN, 9% for PBEsol, 6% for LDA and 4% for HSE06.", "A doped cell's stress-free phases are searched twice, the second time harder. So a lower form may remain.", "Another quasi-random arrangement of the dopants changed 36 energies between phases by 5% on average, and 27 meV per formula unit at most."], "energy_over_the_wurtzite_phase_meV_per_formula_unit": {"layered hexagonal (held flat)": {"r²SCAN+rVV10": 288.1, "r²SCAN": 294.5, "PBEsol": 287.2, "LDA": 313.1, "HSE06": 354.7, "methods_agree_on_the_sign": "yes"}}, "lowest_of_these": {"r²SCAN+rVV10": "wurtzite", "r²SCAN": "wurtzite", "PBEsol": "wurtzite", "LDA": "wurtzite", "HSE06": "wurtzite"}, "changes": {"from": "ZnO with Cd on 8.33% of the cation sites, as a (0001) film at 0% biaxial strain", "the layered hexagonal (held flat) phase's energy over the wurtzite phase's, in meV per formula unit": {"r²SCAN+rVV10": 45.9, "r²SCAN": 51.5, "PBEsol": 45.8, "LDA": 51.2, "HSE06": 63.7, "methods_agree_on_the_sign": "yes"}, "the wurtzite phase's gap, in eV": {"r²SCAN+rVV10": -0.02, "r²SCAN": -0.01, "PBEsol": -0.01, "LDA": -0.02, "HSE06": -0.01, "methods_agree_on_the_sign": "too close to tell"}, "the wurtzite phase's last filled and first empty levels, in eV": {"HSE06": [0.04, 0.03]}}, "phases": {"wurtzite": {"search": "PET-MAD relaxed 17 starts, of which 17 kept this phase, and r²SCAN+rVV10 refined 1.", "r²SCAN+rVV10": {"a_A": 3.224, "c_A": 5.29, "c_over_a": 1.641, "mean_u": 0.3748, "least_and_most_buckling_of_a_column_A": [0.57, 0.69], "volume_per_cation_site_A3": 23.81, "by_element": {"Zn": {"coordination": 4.0, "bond_A": 1.963, "bader_charge_e": 1.29}, "Cd": {"coordination": 4.0, "bond_A": 2.159, "bader_charge_e": 1.21}, "O": {"coordination": 3.9, "bond_A": 1.972, "bader_charge_e": -1.28}}, "mean_stress_in_the_plane_GPa": -2.1}, "r²SCAN": {"a_A": 3.234, "c_A": 5.305}, "PBEsol": {"a_A": 3.227, "c_A": 5.306}, "LDA": {"a_A": 3.185, "c_A": 5.246}, "gap_eV": {"r²SCAN+rVV10": 1.02, "r²SCAN": 1.07, "PBEsol": 0.55, "LDA": 0.62, "HSE06": 2.34}}, "layered hexagonal (held flat)": {"r²SCAN+rVV10": {"a_A": 3.224, "c_A": 4.789, "c_over_a": 1.485, "mean_u": 0.5, "least_and_most_buckling_of_a_column_A": [0.0, 0.0], "volume_per_cation_site_A3": 21.55, "by_element": {"Zn": {"coordination": 3.3, "bond_A": 1.9, "bader_charge_e": 1.3}, "Cd": {"coordination": 4.1, "bond_A": 2.148, "bader_charge_e": 1.23}, "O": {"coordination": 3.2, "bond_A": 1.911, "bader_charge_e": -1.3}}, "mean_stress_in_the_plane_GPa": -18.5}, "r²SCAN": {"a_A": 3.234, "c_A": 5.003}, "PBEsol": {"a_A": 3.227, "c_A": 5.196}, "LDA": {"a_A": 3.185, "c_A": 4.833}, "gap_eV": {"r²SCAN+rVV10": 1.44, "r²SCAN": 1.31, "PBEsol": 0.69, "LDA": 1.03, "HSE06": 2.71}, "last_filled_and_first_empty_levels'_shifts_from_the_wurtzite_phase_eV": {"HSE06": [0.07, 0.44]}}}, "r²SCAN+rVV10_structure_of_the_wurtzite_phase": {"cell_A": [[9.672, 0.0, 0.0], [0.0, 11.168, 0.0], [0.0, 0.0, 10.581]], "fractional_positions": {"Zn": "0.9987 0.0021 0.9999; 0.1651 0.2497 0.9988; 0.0018 0.1673 0.2513; 0.1627 0.4163 0.2456; 0.9956 0.0001 0.5000; 0.1618 0.2511 0.5015; 0.9999 0.1671 0.7491; 0.1615 0.4160 0.7556; 0.9979 0.5009 0.9999; 0.1641 0.7496 0.9998; 0.0017 0.6663 0.2505; 0.1635 0.9158 0.2442; 0.9950 0.4996 0.5010; 0.1609 0.7511 0.4996; 0.0011 0.6649 0.7488; 0.1614 0.9157 0.7550; 0.3323 0.9997 0.0001; 0.5009 0.2458 0.0039; 0.3299 0.1689 0.2465; 0.5019 0.4116 0.2451; 0.5051 0.2462 0.4947; 0.3306 0.1649 0.7536; 0.3300 0.5022 0.0067; 0.4991 0.7508 0.9942; 0.3306 0.6714 0.2473; 0.5001 0.9205 0.2447; 0.5018 0.7531 0.5063; 0.3291 0.6728 0.7535; 0.5027 0.9175 0.7541; 0.6683 0.0007 0.9996; 0.8333 0.2493 0.9998; 0.6697 0.1650 0.2495; 0.8371 0.4119 0.2499; 0.6721 0.9983 0.4998; 0.8336 0.2487 0.4997; 0.6691 0.1618 0.7491; 0.8377 0.4141 0.7509; 0.6701 0.5001 0.9998; 0.8359 0.7520 0.9954; 0.8368 0.9203 0.2492; 0.6742 0.4976 0.5020; 0.8367 0.7514 0.5043; 0.6698 0.6697 0.7496; 0.8358 0.9178 0.7502", "Cd": "0.3324 0.9998 0.4996; 0.5007 0.4123 0.7546; 0.3329 0.5010 0.4929; 0.6668 0.6691 0.2526", "O": "0.0006 0.0040 0.1850; 0.1646 0.2509 0.1842; 0.9990 0.1649 0.4377; 0.1488 0.4110 0.4298; 0.0005 0.0016 0.6866; 0.1671 0.2508 0.6886; 0.9995 0.1674 0.9350; 0.1657 0.4173 0.9418; 0.9977 0.5014 0.1855; 0.1642 0.7498 0.1847; 0.9976 0.6643 0.4371; 0.1498 0.9118 0.4290; 0.0000 0.4995 0.6869; 0.1637 0.7527 0.6861; 0.0003 0.6656 0.9346; 0.1646 0.9166 0.9410; 0.3306 0.0019 0.1881; 0.5013 0.2443 0.1891; 0.3307 0.1825 0.4310; 0.5178 0.4103 0.4320; 0.3312 0.9966 0.7045; 0.4996 0.2319 0.6799; 0.3329 0.1673 0.9397; 0.4980 0.4160 0.9590; 0.3334 0.5010 0.1955; 0.4871 0.7582 0.1779; 0.3336 0.6862 0.4323; 0.5158 0.9117 0.4296; 0.3186 0.5080 0.6971; 0.4994 0.7507 0.6928; 0.3311 0.6667 0.9395; 0.5009 0.9191 0.9397; 0.6693 0.9999 0.1852; 0.8354 0.2469 0.1858; 0.6712 0.1627 0.4357; 0.8347 0.4129 0.4356; 0.6683 0.9963 0.6862; 0.8327 0.2488 0.6867; 0.6670 0.1670 0.9355; 0.8343 0.4151 0.9365; 0.6706 0.4871 0.1838; 0.8484 0.7585 0.1799; 0.6681 0.6663 0.4568; 0.8344 0.9140 0.4353; 0.6812 0.5055 0.6868; 0.8370 0.7523 0.6903; 0.6678 0.6668 0.9380; 0.8339 0.9188 0.9356"}}, "run_times": ["one phase's search with PET-MAD, and its r²SCAN+rVV10 relaxations in our DFT code, 2 runs (96 atoms): 58 to 135 s each on 8 vCPUs (AMD EPYC).", "one phase's r²SCAN+rVV10 relaxations in our DFT code as a clamped film, with starts and steps from PET-MAD (96 atoms): 250 s on 8 vCPUs (Intel Xeon).", "one route's r²SCAN+rVV10 relaxations and elastic bands in our DFT code, with starts and steps from PET-MAD (96 atoms): 2,219 s on 8 vCPUs (AMD EPYC 9755).", "r²SCAN+rVV10 single points in our DFT code, with a search for lower electronic states and Bader charges (96 atoms): 476 s on 8 vCPUs (AMD EPYC 9755).", "the phases, bands and saddle relaxed again in r²SCAN, in our DFT code, with steps from PET-MAD (96 atoms): 1,913 s on 8 vCPUs (AMD EPYC 9755).", "r²SCAN single points in our DFT code, with a search for lower electronic states (96 atoms): 129 s on 8 vCPUs (AMD EPYC 9755).", "the phases, bands and saddle relaxed again in PBEsol, in our DFT code, with steps from PET-MAD (96 atoms): 3,042 s on 8 vCPUs (AMD EPYC 9755).", "PBEsol single points in our DFT code, with a search for lower electronic states (96 atoms): 506 s on 8 vCPUs (AMD EPYC 9755).", "the phases, bands and saddle relaxed again in LDA, in our DFT code, with steps from PET-MAD (96 atoms): 939 s on 8 vCPUs (AMD EPYC 9755).", "LDA single points in our DFT code, with a search for lower electronic states (96 atoms): 280 s on 8 vCPUs (AMD EPYC 9755).", "HSE06 single points in our DFT code, with a search for lower electronic states (96 atoms): 31 s on one H100."]}